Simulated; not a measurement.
{"formula": "Y3Fe5O12", "space_group": "Ia-3d", "property": "effective masses", "method": {"name": "r²SCAN+U without spin–orbit coupling or phonons, as the bare bands' conductivity masses, averaged over each edge's carriers at 300 K", "program": "The DFT code and BoltzTraP2 26.3.1", "known_error": "We have no test on magnets, whose masses depend strongly on the functional and the U."}, "notes": ["The distance to the next band is the least at one k-point, among the states within 0.1 eV of the edge.", "A density-of-states mass is that of one band with both spins which would hold as many carriers.", "The moments are held in their order, which a real crystal may have lost at 300 K. Another order, even of nearly the same energy, can halve or double a heavy mass.", "These masses can depend strongly on the U, and with the same U two codes differed by a quarter in one of our tests. Real carriers in such a crystal may hop as small polarons, which are left out.", "The remaining notes are on the crystal's structure and ground state.", "In our tests on oxides, the gap in r²SCAN with a U missed measured ones by 0.5 eV on average, and was about as often too wide as too narrow.", "r²SCAN+U can choose the wrong magnetic order, or give one to a crystal that really has none."], "structure": {"cell": {"a": 12.394}, "sites": [["Y", "24c", 0.125, 0, 0.25], ["Fe", "16a", 0, 0, 0], ["Fe", "24d", 0.375, 0, 0.25], ["O", "96h", 0.0268, 0.0568, 0.6507]], "relaxed_in": "r²SCAN+U (U = 2.5 eV on Fe)", "starting_structure": "a measured one from the Crystallography Open Database"}, "values": {"electron_mass_mₑ": 1.2, "electron_density_of_states_mass_mₑ": 0.71, "effective_density_of_conduction_states_at_300_K_per_cm3": 1.5e+19, "conduction_bottom_at": "Γ", "distance_to_the_next_conduction_band_of_its_spin_eV": 0.57, "distance_to_the_conduction_bottom_of_the_other_spin_eV": 0.6, "hole_mass_mₑ": 1.7, "hole_density_of_states_mass_mₑ": 2.0, "effective_density_of_valence_states_at_300_K_per_cm3": 7.2e+19, "valence_top_at": "Γ", "distance_to_the_next_valence_band_of_its_spin_eV": 0.0, "distance_to_the_valence_top_of_the_other_spin_eV": 0.11}, "ground_state": {"method": "r²SCAN+U", "program": "dft", "energy_above_hull_meV_per_atom": 0, "magnetic_order": "ferrimagnetic"}, "notes_on_the_results": {"notes": ["Three bands of one spin meet at the valence top, to within 5 meV.", "The remaining notes are on the crystal's structure and ground state.", "The crystal's relaxation began in space group R-3 with 80 atoms in the primitive cell, and ended within 0.03 Å of the higher symmetry of space group Ia-3d."]}, "run_times": {"this_property": ["r²SCAN+U single point with band energies, 10 runs (80 atoms, 4×4×4 k-mesh, spin-polarised): from 27 s (bands at 8 k-points) to 19 min (bands at 108 k-points) on 16 vCPUs, summing to 62 min.", "BoltzTraP2, band interpolation and Boltzmann transport (80 atoms, 20 bands, 98 irreducible k-points): 5 s on 4 vCPUs (AMD EPYC).", "Together these used 16 vCPU-hours."]}}